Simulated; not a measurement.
{"formula": "LiTa3O8", "space_group": "C2/c", "property": "point defect", "of": {"defect": "interstitial H"}, "method": {"name": "DD-RSH-CAM supercell at one k-point, with the atoms relaxed from where r²SCAN left them after a search in PBEsol, and corrected for its size, with r²SCAN's changes of energy in a larger supercell of 192 atoms", "program": "VASP 6.6.1, with our DFT code for the band gap and the permittivities, and pydefect 0.10.1 for the correction", "known_error": "Hydrogen's levels were 0.13 eV from measured ones on average in eight semiconductors, though in wide gaps it came out deep where a shallow state is also seen; those tests had no larger supercell and no relaxation in the hybrid."}, "notes": ["Charges from +1 to −1 were calculated, in a supercell of 96 atoms whose images lie 10.1 Å apart. There, at one mean-value k-point, away from Γ, VASP relaxed 24 defect structures with PBEsol, and then, with r²SCAN, the best at each charge that the defect held. A relaxation stops, often at its first step in the second functional, once it is predicted to gain under 4 meV more in the first or 8 meV in the second, and that gain is counted. One that runs out of steps may have up to 50 meV left. The size correction (after Kumagai and Oba) uses a static permittivity of 24 to 30 by axis.", "VASP then relaxed the perfect cell and three of the defect's structures in DD-RSH-CAM, on the same lattice. The perfect cell's atoms moved by up to 0.05 Å, which gained 0.62 eV, and the defect's structures were given the same moves beforehand. The valence-band top is the perfect cell's highest level, moved by r²SCAN's step from its k-point to the true top. The gap of 6.21 eV is DD-RSH-CAM's by our DFT code on r²SCAN's structure, plus the 0.13 eV by which relaxing widened it at the cell's k-point. These values leave out spin–orbit coupling, which narrows the ground state's gap by 0.03 eV. DD-RSH-CAM's share of exact exchange falls from 100% at short range to 21% at long range, which is the inverse of the crystal's electronic permittivity, and is half way between at 0.3 Å. Where a band edge is made of d levels whose shell isn't full, DD-RSH-CAM's gap can be far too wide: by 1 to 3 eV in the monoxides from MnO to NiO (Liu et al., 2020, J. Phys.: Condens. Matter 32, 015502). In our tests it is 0.7 eV too wide in TiO₂, whose shell is empty, and in LiCoO₂, whose cobalt has no moment, it is 6.5 eV where HSE06 gives 4.2.", "Only its likeliest places were calculated, so a lower one may have been missed. Only the nearest neighbours are listed, so longer bonds may be left out.", "The remaining notes are on the crystal's structure and ground state.", "In a wide-gap oxide of Ti, V, Nb, Ta, Mo or W, the gap in r²SCAN is typically 0 to 15% below the measured edge of absorption, by our tests."], "caution": "Some of these results are doubtful; see the notes after them.", "values": {"host_band_gap_eV": 6.21, "stable_charges": [1, 0, -1], "transition_levels": [{"charges": "+1/0", "above_valence_band_eV": 5.51, "below_conduction_band_eV": 0.7}, {"charges": "0/-1", "above_valence_band_eV": 5.58, "below_conduction_band_eV": 0.64}], "capture_of_a_carrier": {"charge_before": 0, "captures": "hole", "zero_phonon_line_eV": 5.51, "relaxation_energy_eV": 0.67, "mean_phonon_energy_meV": 99, "huang_rhys_factor": 6.7, "classical_barrier_to_nonradiative_capture_eV": 8.83, "emission_peak_if_radiative_eV": 4.85, "emission_width_at_300_K_eV": 0.62}}, "structure": {"cell": {"a": 9.429, "b": 11.565, "c": 5.045, "beta": 90.95}, "sites": [["Li", "4e", 0, 0.1571, 0.25], ["Ta", "4e", 0, 0.6692, 0.25], ["Ta", "8f", 0.2406, 0.0868, 0.7463], ["O", "8f", 0.1167, 0.197, 0.6048], ["O", "8f", 0.1166, 0.3219, 0.0754], ["O", "8f", 0.1325, 0.4365, 0.5817], ["O", "8f", 0.1461, 0.0491, 0.0639]], "relaxed_in": "r²SCAN", "starting_structure": "a calculated one from the Materials Project"}, "ground_state": {"method": "r²SCAN", "program": "our DFT code", "energy_above_hull_meV_per_atom": 0, "magnetic_order": "none"}, "notes_on_the_results": {"notes": ["With r²SCAN, VASP also relaxed the states that are stable or nearly so in a larger supercell, of 192 atoms whose images lie 13.7 Å apart, and corrected them likewise. That changed their energies by 0.00 eV at +1, −0.01 eV at 0 and 0.00 eV at −1. DD-RSH-CAM wasn't run in that cell, and its energies at those charges are given the same changes.", "As the Fermi level rises through the gap, the defect's charge goes from +1 to 0, then −1. (+1/0) lies 5.51 eV above the valence-band top and 0.70 eV below the conduction-band bottom. (0/−1) lies 5.58 eV above the valence-band top and 0.64 eV below the conduction-band bottom.", "Counting from the valence-band top, the study from r²SCAN's energies, in HSE06's gap of 4.9 eV, has (+1/−1) at 4.60 eV. That puts (+1/−1) 0.34 eV below HSE06's conduction-band bottom.", "At a charge of +1, it has 1 O at 0.98 Å. At a charge of 0, with one unpaired electron and 58% of the atoms' spin on one Ta, it has 1 O at 0.98 Å. At a charge of −1, it has 2 Ta at 1.79 to 1.86 Å and 3 O at 1.88 to 2.12 Å.", "The defect's own relaxation in DD-RSH-CAM gained 0.08 eV at +1, 0.17 eV at 0 and 0.08 eV at −1.", "From H₂ gas at 1000 K and 1 bar, whatever else that would form, H⁺ costs −3.81 eV with the Fermi level at the valence-band top.", "At a charge of 0 the defect can capture a hole from the valence-band top, which frees 5.51 eV. The atoms then move, by 1.4 amu^½ Å in mass-weighted distance, and give 0.67 eV to phonons, so the emission peaks at 4.85 eV. Of that relaxation, 0.26 eV is the correction for the cell's size, mostly for the ions' polarisation beyond it. The motion and its forces are only those within the cell. By the forces that set off that motion, the phonons' mean energy is 99 meV, and so the Huang–Rhys factor is 6.7. That makes the band 0.61 eV wide at half its height in the cold, and 0.62 eV at 300 K. The two states' parabolas cross 8.8 eV up, which is the classical barrier to capture without light. Any error in DD-RSH-CAM's gap passes into these energies. Stiff modes rule the phonons' mean energy, so the Huang–Rhys factor is a lower bound. This hybrid's light wasn't checked against measurement.", "The charge 0 is stable by only 0.04 eV, which is within this method's error, so it may not be stable at all."]}, "run_times": {"this_property": ["Our DFT code, r²SCAN DFPT permittivity and Born charges with their ground state (24 atoms, 36 k-points, further k-points of its own for the field's response): 13 s on 16 vCPUs (AMD EPYC).", "Our DFT code, RPA@r²SCAN dielectric matrix at one q-point with its ground state (24 atoms, 2 k-points, 1,147 empty bands, 150 eV screening cutoff): 29 s on 16 vCPUs (AMD EPYC).", "Our DFT code, DD-RSH-CAM single point (24 atoms, 24 k-points): 81 s on 16 vCPUs (AMD EPYC).", "Our DFT code, DD-RSH-CAM's screened stand-in single point with band energies (24 atoms, 24 k-points, bands at 6 k-points): 2.4 min on 16 vCPUs (AMD EPYC).", "Our DFT code, r²SCAN single point (24 atoms, 36 k-points): 7 s on 4 vCPUs (AMD EPYC 9R45).", "Our DFT code, HSE06 single point with band energies (24 atoms, 24 k-points, bands at 6 k-points): 64 s on 16 vCPUs (AMD EPYC).", "Our DFT code, r²SCAN single point with band energies (24 atoms, 90 k-points, bands at 4 k-points): 7 s on 16 vCPUs (AMD EPYC).", "Our DFT code, r²SCAN DFPT Γ-point phonons, permittivity and Born charges with their ground state (24 atoms, 36 k-points, further k-points of its own for the field's response): 52 s on 16 vCPUs (AMD EPYC).", "pydefect, finite-size charge corrections, 37 runs: 2 to 7 s each on 4 vCPUs, summing to 1.8 min.", "Its runs, timed or not, include those on the perfect crystal, and the semilocal search for the defect's structures."]}}